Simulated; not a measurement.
{"formula": "Ag2HgSnSeS3", "space_group": "Cm", "property": "phonon spectrum", "method": {"name": "harmonic phonons by finite displacements in r²SCAN+rVV10", "program": "The DFT code for the forces and phonopy 4.13 for the dynamical matrices, with our own scripts for the force constants, their interpolation and the sums", "known_error": "In our tests of r²SCAN on insulators without moments, the highest optical frequency at Γ, without any longitudinal shift, was typically 1.3% from the measured one (91 crystals) and the entropy at 298 K 1.2% (62), with nine in ten within about 6 and 4%, but one soft polar mode was 30% too low. Those tests had phonopy's usual interpolation, and not this one, which hasn't been tested against measurement. It's least sure for the softest sound waves, which it can make too stiff or too soft, and so for the displacements, above all in layers, chains or molecules."}, "notes": ["The force constants are from frozen waves at 6 distinct wavevectors, on a superlattice that is at least 11 Å across. The softest waves were calculated again with more k-points.", "The band gap in r²SCAN+rVV10 is too small for Born charges, so the LO–TO splitting is left out near Γ, and the top of each band of modes may be too low. So may the highest frequency, and any gap between the bands may be too wide or not be real.", "The sums over the modes are given whether or not the crystal survives to each temperature, and leave out anharmonicity and thermal expansion.", "An instability between the calculated wavevectors could be missed, as could a weak one to a uniform strain.", "The Debye temperature is that of a Debye spectrum with the same mean frequency, and can lie far from the usual one, which rests on the sound waves.", "Wavevectors q are in the reciprocal axes of the conventional cell.", "The values leave out spin–orbit coupling.", "The remaining notes are on the crystal's structure and ground state.", "r²SCAN+rVV10 puts Cu's and Ag's filled d levels too high, so such a compound's gap is typically 0.6 to 1.1 eV too narrow, and can close."], "caution": "Some of these results are doubtful; see the notes after them.", "structure": {"cell": {"a": 8.248, "b": 8.095, "c": 7.247, "beta": 124.25}, "sites": [["Ag", "4b", 0, 0.2255, 0], ["Hg", "2a", 0.467, 0, 0.4842], ["Sn", "2a", 0.9743, 0, 0.4834], ["Se", "2a", 0.3469, 0, 0.7519], ["S", "2a", 0.8492, 0, 0.7147], ["S", "4b", 0.3644, 0.2616, 0.2384]], "relaxed_in": "r²SCAN+rVV10", "starting_structure": "a calculated one from the Open Quantum Materials Database"}, "values": {"has_imaginary_modes": false, "highest_frequency_cm-1": 345, "optical_frequencies_at_gamma_cm-1": [14, 22, 37, 39, 53, 58, 98, 107, 118, 143, 164, 209, 209, 222, 233, 236, 257, 261, 319, 322, 338], "frequencies_at_zone_boundary_cm-1": {"q = (0, 0, 1/2)": [12, 21, 21, 26, 27, 34, 47, 53, 87, 90, 114, 116, 143, 164, 214, 222, 222, 226, 243, 256, 256, 320, 324, 345], "q = (1/2, 1/2, 0)": [14, 24, 29, 32, 38, 48, 54, 59, 81, 96, 108, 117, 146, 161, 212, 216, 222, 239, 245, 254, 256, 319, 336, 340], "q = (1/2, 1/2, 1/2)": [14, 25, 30, 32, 36, 48, 53, 60, 85, 100, 105, 114, 146, 162, 210, 216, 223, 240, 243, 253, 259, 318, 335, 342], "q = (1, 0, 1/2)": [17, 22, 24, 26, 30, 41, 45, 56, 88, 95, 113, 117, 140, 162, 210, 212, 215, 233, 237, 254, 266, 318, 326, 342], "q = (1, 0, 0)": [18, 22, 24, 26, 29, 38, 47, 54, 85, 104, 104, 118, 139, 159, 208, 220, 220, 234, 236, 255, 262, 320, 327, 343]}, "dispersion_cm-1": {"(ζ, 0, 0)": {"ζ = 0": [0, 0, 0, 14, 22, 37, 39, 53, 58, 98, 107, 118, 143, 164, 209, 209, 221, 233, 236, 257, 261, 319, 322, 338], "ζ = 1/4*": [14, 17, 17, 26, 35, 37, 45, 56, 57, 99, 109, 118, 143, 164, 210, 213, 225, 231, 240, 256, 257, 320, 325, 339], "ζ = 1/2*": [16, 22, 23, 30, 31, 45, 54, 56, 75, 98, 111, 116, 142, 162, 214, 219, 225, 232, 244, 247, 259, 321, 329, 340], "ζ = 3/4*": [17, 23, 24, 29, 31, 43, 49, 56, 85, 100, 107, 117, 140, 160, 213, 217, 222, 234, 237, 256, 258, 320, 328, 342], "ζ = 1": [18, 22, 24, 26, 29, 38, 47, 54, 85, 104, 104, 118, 139, 159, 208, 220, 220, 234, 236, 255, 262, 320, 327, 343]}, "(0, ζ, 0)": {"ζ = 0": [0, 0, 0, 14, 22, 37, 39, 53, 58, 98, 107, 118, 143, 164, 209, 209, 221, 233, 236, 257, 261, 319, 322, 338], "ζ = 1/4*": [14, 15, 18, 22, 31, 39, 42, 52, 61, 100, 107, 119, 144, 164, 209, 211, 222, 227, 244, 256, 262, 316, 328, 338], "ζ = 1/2*": [19, 23, 25, 28, 32, 43, 49, 57, 70, 102, 106, 119, 145, 162, 211, 213, 221, 226, 251, 253, 263, 316, 333, 337], "ζ = 3/4*": [21, 23, 26, 29, 32, 40, 48, 56, 81, 103, 104, 119, 142, 160, 209, 219, 220, 227, 244, 255, 262, 318, 330, 341], "ζ = 1": [18, 22, 24, 26, 29, 38, 47, 54, 85, 104, 104, 118, 139, 159, 208, 220, 220, 234, 236, 255, 262, 320, 327, 343]}, "(0, 0, ζ)": {"ζ = 0": [0, 0, 0, 14, 22, 37, 39, 53, 58, 98, 107, 118, 143, 164, 209, 209, 221, 233, 236, 257, 261, 319, 322, 338], "ζ = 1/8*": [9, 10, 15, 19, 26, 35, 41, 52, 57, 99, 108, 118, 143, 164, 210, 211, 221, 233, 237, 257, 260, 319, 322, 339], "ζ = 1/4*": [16, 17, 19, 22, 29, 34, 49, 55, 55, 101, 112, 116, 143, 164, 212, 215, 221, 231, 240, 257, 259, 320, 323, 341], "ζ = 3/8*": [16, 20, 22, 25, 25, 34, 48, 54, 73, 98, 114, 115, 143, 164, 214, 219, 221, 228, 242, 256, 257, 320, 324, 344], "ζ = 1/2": [12, 21, 21, 26, 27, 34, 47, 53, 87, 90, 114, 116, 143, 164, 214, 222, 222, 226, 243, 256, 256, 320, 324, 345]}}, "density_of_states": {"bin_width_cm-1": 20, "percent_of_modes": [5, 17, 12, 2, 5, 10, 0, 4, 4, 0, 9, 8, 10, 2, 0, 4, 6, 3]}, "mean_frequency_cm-1": 150, "mean_frequency_by_element_cm-1": {"Ag": 69, "Hg": 54, "Sn": 140, "Se": 144, "S": 243}, "debye_temperature_of_the_mean_frequency_K": 289, "widest_gap_cm-1": 50, "branch_groups": [{"branches": 12, "range_cm-1": [0, 119], "kinetic_energy_percent": {"Ag": 45, "Hg": 23, "Sn": 18}}, {"branches": 1, "range_cm-1": [139, 146], "kinetic_energy_percent": {"Se": 76, "Ag": 19}}, {"branches": 1, "range_cm-1": [159, 164], "kinetic_energy_percent": {"Se": 79, "Hg": 14}}, {"branches": 7, "range_cm-1": [208, 266], "kinetic_energy_percent": {"S": 78}}, {"branches": 3, "range_cm-1": [316, 345], "kinetic_energy_percent": {"S": 84, "Sn": 16}}], "zero_point_energy_meV_per_atom": 28.0, "vibrational_free_energy_meV_per_atom": {"50 K": 25, "100 K": 17, "200 K": -11, "298 K": -50, "600 K": -213, "1000 K": -489}, "vibrational_entropy_J_per_K_mol_atoms": {"50 K": 10.7, "100 K": 20.1, "200 K": 33.7, "298 K": 42.8, "600 K": 59.6, "1000 K": 72.2}, "isochoric_heat_capacity_J_per_K_mol_atoms": {"50 K": 10.7, "100 K": 16.7, "200 K": 21.9, "298 K": 23.4, "600 K": 24.5, "1000 K": 24.8}, "isochoric_specific_heat_at_298_K_J_per_g_K": 0.264, "mean_on_site_force_constant_N_per_m": {"Ag": 50, "Hg": 63, "Sn": 204, "Se": 114, "S": 123}, "rms_displacement_along_one_axis_at_298_K_Å": {"Ag": 0.259, "Hg": 0.204, "Sn": 0.123, "Se": 0.186, "S": 0.161}, "rms_displacement_along_one_axis_at_0_K_Å": {"Ag": 0.063, "Hg": 0.05, "Sn": 0.041, "Se": 0.051, "S": 0.057}, "rms_displacement_by_axis_at_298_K_Å": {"Ag": {"a": 0.223, "b": 0.305, "c": 0.233}, "Hg": {"a": 0.19, "b": 0.195, "c": 0.201}, "Sn": {"a": 0.122, "b": 0.121, "c": 0.127}, "Se": {"a": 0.139, "b": 0.253, "c": 0.157}, "S": {"a": 0.168, "b": 0.156, "c": 0.152}}}, "ground_state": {"method": "r²SCAN+rVV10", "program": "dft", "energy_above_hull_meV_per_atom": 31, "magnetic_order": "none"}, "notes_on_the_results": {"notes": ["For the interpolation, each force constant is shared among its pair's periodic images, with weights that fall as the seventh power of their distance, and the shares are then adjusted to meet Born and Huang's conditions of rotational invariance and zero stress. That leaves the modes at the superlattice's own wavevectors as they were calculated.", "With so small a gap the electrons are smeared by 0.15 eV, as a metal's are, which can put some of them across it.", "The zone's boundary is listed only where a wave doubles the cell. The softest mode there has 74% of its kinetic energy on Ag and 11% on Se. Ag moves furthest.", "The dispersion's lines are in the reciprocal axes of the conventional cell, and run from Γ up to the wave that doubles the primitive cell. A point with * is interpolated, which is least sure for the lowest branches, and can make a real mode imaginary, or an imaginary one real. Without the LO–TO splitting, its longitudinal modes may be too low at ζ = 0, and any interpolated point is less sure."]}, "run_times": {"this_property": ["r²SCAN+rVV10 single point, 161 runs: from 26 s (8 atoms, 576 k-points) to 3.5 min (16 atoms, 512 k-points) on 16 vCPUs (AMD EPYC), summing to 3.3 h.", "phonopy, phonon spectrum and thermal properties from given force constants (8 atoms): 1 s on 4 vCPUs (AMD EPYC).", "phonopy, phonon spectrum and thermal properties from given force constants (8 atoms): 2 s on 1 vCPU (Intel Xeon).", "phonopy, phonon density of states from given force constants (8 atoms): 1 s on 1 vCPU (Intel Xeon).", "phonopy, phonon dispersion from given force constants (8 atoms): 1 s on 1 vCPU (Intel Xeon).", "Together these used 53 vCPU-hours."]}}